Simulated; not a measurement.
{"reaction": "[Zn(C₃H₄N₂)₂(H₂O)₄]²⁺ ⇌ [Zn(C₃H₄N₂)₂(OH)(H₂O)₂]⁺ + H₂O + H⁺", "what": "Loss of a proton from Zn(II) with 2 × pyrazole, at a net charge of +2", "ligand": {"name": "pyrazole", "as_a_neutral_molecule": "C₃H₄N₂", "SMILES_without_its_movable_protons,_and_with_its_donors_numbered": "c1cc[n-:1][n:2]1"}, "about": "An equilibrium in water at 25 °C and infinite dilution, of the sort that decides what wet etches, cleans and polishes dissolve and keep in solution. A complex here has one central atom, and is given in its lowest form found, with whatever number of bound waters that has. Ions and ligands are crossed to fill series, so many of these species would really precipitate, polymerise or react further, or form too slowly to be seen, and none of that is considered.", "series": ["Loss of a proton from M(II) with 2 × pyrazole, at a net charge of +2", "Loss of a proton from Zn(II) with 2 × L, at a net charge of +2", "Loss of a proton from Zn(II) with n × pyrazole, at a net charge of +2", "Loss of a proton from Zn(II) with 2 × pyrazole, at a net charge of q"], "method": {"solvent": "There are two models of the water, both inside a continuum. The fuller one gives each solute 12 explicit outer waters, beyond any that are bound to its centre. The other has no outer waters. The continuum has no hydrogen bonds, and hydrates small or highly charged ions too weakly, so without outer waters a reaction that neutralises charge is often too favourable by many powers of ten.", "structures": "The learned potential OrbMol-v2, with a cheap continuum and corrections from DFT, searched the number of bound waters, the donors, the protons' places, the shape and the conformation. The lowest forms were then relaxed in B3LYP-D4 by PySCF, in C-PCM water with SMD's radii, with def2-SVP on H to F, def2-TZVP on heavier atoms (less the main groups' f functions), and diffuse functions on N, chalcogens and halogens. They were ranked by their free energy in ωB97M-V, the main method, less 8 kJ/mol for each bound water, which is our estimate of its gain from outer waters. The lowest was given outer waters, as were any close second and any likely form with one or two more bound waters, which may last only among outer ones. The lowest of those was then taken, by that method and the potential's vibrations, or by DFT's own where those were in doubt. It's used in every method. The model with no outer waters uses the form from which that cluster was begun, which needn't be its own lowest. Except under its clusters, a species is described below as it is with no outer waters.", "outer_waters": "The learned potential searched about 250 arrangements of the outer waters on that form, and B3LYP-D4 relaxed the whole of the likeliest cluster in which the solute keeps its protons and ligands. Its vibrations are from one-sided differences of DFT's forces, less the potential's estimate of their anharmonic error. A solute X has the chemical potential of X(H₂O)₁₂, less that of (H₂O)₁₂ at a twelfth of the liquid's concentration. One minimum so stands for the liquid's many arrangements. Bound waters may come off as it relaxes, which leaves more than 12 outer ones, and those further ones are subtracted at water's own chemical potential. The solute's conformation isn't searched again among the waters, so it may keep an inner hydrogen bond that they would really open. A free ligand, or an ion with only water's ligands, usually has the mean of two or three independent searches. Any CCSD(T) value with outer waters is ωB97M-V's, plus what CCSD(T) changes in the reaction without them, in which each proton is for this counted as H₃O⁺ less H₂O. There is none if a species has another form among the waters.", "free_energies": "All methods share the terms for nuclear motion: a rigid rotor with B3LYP-D4's unscaled harmonic vibrations, from differences of its forces, with Grimme's free-rotor entropy for modes under about 100 cm⁻¹. Small imaginary wavenumbers, which waters' nearly free turns often give, count as real. The terms include the spin's multiplicity and the symmetry number, which for a complex and its clusters is that of its donors on the nearest ideal polyhedron, halved if it's chiral and its ligand isn't. A linear complex has the whole molecule's, if that is larger. Other forms, conformers and orbital degeneracy aren't counted. Solutes are at 1 mol/L, and water is the pure liquid.", "energies": "Final energies are single points by PySCF, in the def2-TZVPD basis with density fitting, in SMD's continuum of water at 25 °C, with SMD18's radii for Br and I and at least 2 Å for each metal. Elements past Kr have def2's scalar-relativistic core potentials, and there is no other relativity, no spin–orbit coupling and no counterpoise correction. The second continuum is C-PCM, with 1.2 times the van der Waals radii (1.32 Å for H, and at least 2.4 Å for metals) and no surface tensions. The values in a vacuum are on the same structures. There most ions with two or more negative charges don't bind their last electrons, which only the basis holds in.", "water": "With outer waters, a water molecule's chemical potential is the step from (H₂O)₁₂ to (H₂O)₁₃, by the means of about 16 searches of each. Without them, it's that of one molecule in the continuum, at 55.34 mol/L.", "protons": "With outer waters, the proton's chemical potential is calculated, as the step from (H₂O)₁₂ to H⁺(H₂O)₁₂. Without them it isn't calculated: its hydration free energy is −1112.5 kJ/mol, which Tissandier and colleagues derived from measurements (as given by Kelly, Cramer and Truhlar, J. Phys. Chem. B 111, 408).", "properties": "Charges, spins and Wiberg's bond orders are of ωB97M-V's orbitals in SMD, in intrinsic atomic orbitals that are built on the free atoms' Hartree–Fock orbitals. The frontier levels are that calculation's too, where the lowest empty one is often a diffuse state, and the dipole is about the centre of mass.", "tests": "Of 464 species that were searched again with twice the starts, 13 came out over 14 kJ/mol lower with outer waters, which is 2.5 powers of ten in a constant, and 13 as much higher. The largest fall was 25 kJ/mol. Of 925 searches of outer waters on ions that had several, 1 ended over 25 kJ/mol above their middle one, or the lower of two. Such a stray is left out, but wouldn't be noticed in a complex with a ligand, which nearly always has only one. In 189 reactions with no outer waters, ωB97M-V/def2-QZVPPD was 2.9 kJ/mol from the main method on average (4.2% of their free energies' mean size). In 189 reactions with no outer waters, ωB97M-V by Psi4 was 0.9 kJ/mol from the main method on average (1.3% of their free energies' mean size).", "runs": "The runs below include those on rival forms, whose warnings needn't apply to the forms that are used."}, "results": [{"model": "with 12 outer waters", "equation": "[Zn(C₃H₄N₂)₂(H₂O)₄]²⁺ ⇌ [Zn(C₃H₄N₂)₂(OH)(H₂O)₂]⁺ + H₂O + H⁺", "known_error": "Against 183 pKa values of complexes and oxoacids that were measured, or follow from measured constants, ωB97M-V's values with 12 outer waters were 1.6 powers of ten off on average (26% of their mean size), with a mean error of −0.3. The other methods' average misses were: PBE0-D3(BJ) 2.2, r²SCAN-D4 2.6, CCSD(T) 2.1 (on 81). Between like-charged cases that differ only in the ion or the ligand, the 1548 changes were off by 55% of their measured mean size, and 90% of the 1221 of a power of ten or more had the right sign. Within one oxidation state, the 563 changes were off by 80% of their measured mean size, and 85% of the 362 of a power of ten or more had the right sign. The check of ωB97M-V, whose marks were 2 powers of ten, 50% and 85%, was missed. For the 27 with this case's charges, the mean error was −0.4, with a standard deviation of 1.6. For the 5 with this ion, the mean error was −0.3, with a standard deviation of 2.0. Too few have this ligand to give an error for those.", "scatter": "Independent searches of one solute's outer waters scatter by about 6 kJ/mol, which here is a standard deviation of about 1.4 in the value.", "pKa": {"ωB97M-V": 6.9, "PBE0-D3(BJ)": 4.5, "r²SCAN-D4": 4.4}, "agreement": "The 3 methods agree in sign, and span 2.5, or 36% of ωB97M-V's value. They share the structures and the model of the water, whose errors aren't in that spread."}, {"model": "with no outer waters", "equation": "[Zn(C₃H₄N₂)₂(H₂O)₄]²⁺ ⇌ [Zn(C₃H₄N₂)₂(OH)(H₂O)₂]⁺ + H₂O + H⁺", "known_error": "Against 184 pKa values of complexes and oxoacids that were measured, or follow from measured constants, ωB97M-V's values with no outer waters were 3.7 powers of ten off on average (61% of their mean size), with a mean error of −1.6. The other methods' average misses were: PBE0-D3(BJ) 3.7, r²SCAN-D4 3.6, LC-ωPBE-D3(BJ) 3.8, CCSD(T) 4.3 (on 98). Between like-charged cases that differ only in the ion or the ligand, the 1583 changes were off by 91% of their measured mean size, and 87% of the 1256 of a power of ten or more had the right sign. Within one oxidation state, the 564 changes were off by 118% of their measured mean size, and 85% of the 363 of a power of ten or more had the right sign. The check of ωB97M-V, whose marks were 2 powers of ten, 50% and 85%, was missed. For the 27 with this case's charges, the mean error was −3.1, with a standard deviation of 2.6. For the 5 with this ion, the mean error was −0.3, with a standard deviation of 3.6. Too few have this ligand to give an error for those.", "pKa": {"ωB97M-V": 6.7, "PBE0-D3(BJ)": 8.5, "r²SCAN-D4": 8.1, "LC-ωPBE-D3(BJ)": 8.0}, "agreement": "The 4 methods agree in sign, and span 1.8, or 27% of ωB97M-V's value. They share the structures and the model of the water, whose errors aren't in that spread.", "in_another_continuum": {"ωB97M-V in C-PCM": 6.8}}], "free_energy's_parts_kJ_per_mol": {"ωB97M-V energy in a vacuum": 771.7, "ωB97M-V SMD solvation": 461.6, "the protons' cited hydration": -1112.5, "B3LYP-D4 nuclear motion, with spin and symmetry": -82.7, "total with no outer waters": 38.0, "ωB97M-V change to the model with outer waters": 1.2, "total with 12 outer waters": 39.1}, "species": [{"species": "[Zn(C₃H₄N₂)₂(H₂O)₄]²⁺", "spin": "singlet", "coordination_number": 6, "shape": "octahedral", "opposite_each_other": ["H₂O and H₂O", "H₂O and ring N of C₃H₄N₂", "H₂O and ring N of C₃H₄N₂"], "bonds_to_the_centre": [{"donor": "ring N of C₃H₄N₂", "B3LYP-D4_lengths_Å": [2.081, 2.081], "ωB97M-V_bond_orders": [0.16, 0.16]}, {"donor": "H₂O", "B3LYP-D4_lengths_Å": [2.155, 2.166, 2.199, 2.201], "ωB97M-V_bond_orders": [0.1, 0.1, 0.09, 0.09]}], "ωB97M-V_charges_e": {"Zn": 1.55, "C₃H₄N₂, on average": 0.09, "H₂O, on average": 0.07}, "the_ligands'_movable_protons_are_on": {"ring N": 2}, "most_positive_proton": {"on": "O", "ωB97M-V_charge_e": 0.433, "B3LYP-D4_bond_length_Å": 0.971}, "ωB97M-V_levels_eV": {"highest filled": -9.888, "lowest empty": 0.332}, "ωB97M-V_dipole_D": 12.87, "ωB97M-V_SMD_solvation_energy_kJ_per_mol": -780.9, "B3LYP-D4_zero_point_energy_kJ_per_mol": 639.8, "symmetry_number": 2, "searched": {"relaxations by the learned potential": 220, "constitutions ranked by DFT": 10, "forms that DFT began to relax": 9}, "other_forms": [{"form": "[Zn(C₃H₄N₂)₂(H₂O)₃]²⁺", "spin": "singlet", "shape": "trigonal bipyramidal", "donors": {"ring N of C₃H₄N₂": 2, "H₂O": 3}, "the_ligands'_movable_protons_are_on": {"ring N": 2}, "free_energy_above_it_with_no_outer_waters_kJ_per_mol": {"ωB97M-V": 4.0, "PBE0-D3(BJ)": -0.1, "r²SCAN-D4": 4.5, "LC-ωPBE-D3(BJ)": -3.3}}, {"form": "[Zn(C₃H₄N₂)₂(H₂O)₂]²⁺", "spin": "singlet", "shape": "tetrahedral", "donors": {"ring N of C₃H₄N₂": 2, "H₂O": 2}, "the_ligands'_movable_protons_are_on": {"ring N": 2}, "free_energy_above_it_with_no_outer_waters_kJ_per_mol": {"ωB97M-V": 9.8, "PBE0-D3(BJ)": 1.1, "r²SCAN-D4": 12.7, "LC-ωPBE-D3(BJ)": -5.8}}], "B3LYP-D4_atoms_Å": "Zn 0.000 0.000 0.000; C 1.329 -3.902 -0.822; C 1.745 -3.907 0.506; C 1.333 -2.661 1.016; N 0.711 -1.955 0.065; N 0.719 -2.720 -1.039; H 1.421 -4.641 -1.615; H 2.271 -4.700 1.030; H 1.457 -2.244 2.013; C 3.149 2.493 -1.303; C 3.890 1.317 -1.289; C 2.986 0.326 -0.863; N 1.783 0.866 -0.636; N 1.900 2.176 -0.907; H 3.414 3.517 -1.561; H 4.938 1.193 -1.551; H 3.144 -0.740 -0.710; O -0.645 -0.367 -2.072; O 0.398 0.411 2.078; O -0.893 2.003 -0.158; O -1.966 -0.647 0.638; H 0.922 1.212 2.241; H -1.604 -0.357 -2.226; H -1.603 2.089 -0.815; H -2.706 -0.093 0.340; H -2.197 -1.552 0.370; H 1.085 2.779 -0.797; H -0.389 0.498 2.639; H 0.292 -2.362 -1.893; H -0.269 0.231 -2.738; H -1.264 2.348 0.671", "its_clusters_with_outer_waters": [{"hydrogen_bonds_given_to_the_outer_waters": 10, "hydrogen_bonds_taken_from_them": 3, "ωB97M-V_charge_on_them_e": 0.47, "B3LYP-D4_bonds_to_the_centre_Å": {"ring N of C₃H₄N₂": [2.121, 2.132], "H₂O": [2.137, 2.164, 2.189, 2.209]}, "ωB97M-V_chemical_potential_less_that_with_no_outer_waters_kJ_per_mol": -14.5}], "the_first_cluster's_B3LYP-D4_atoms_Å": "Zn 0.000 0.000 0.000; C 1.223 -4.034 -0.816; C 1.937 -3.870 0.367; C 1.659 -2.551 0.768; N 0.837 -1.958 -0.107; N 0.588 -2.871 -1.062; H 1.119 -4.881 -1.490; H 2.569 -4.600 0.866; H 2.010 -2.004 1.640; C 3.305 2.577 -0.936; C 3.910 1.359 -1.231; C 2.937 0.394 -0.911; N 1.822 0.984 -0.458; N 2.066 2.305 -0.481; H 3.661 3.602 -1.012; H 4.913 1.192 -1.615; H 2.987 -0.689 -0.990; O -0.574 0.138 -2.107; O 0.455 0.058 2.087; O -1.202 1.833 0.280; O -1.887 -0.969 0.426; H 0.898 0.872 2.440; H -0.897 -0.712 -2.500; H -1.880 1.904 -0.431; H -2.719 -0.717 -0.044; H -1.879 -1.958 0.451; H 1.362 2.991 -0.172; H -0.334 -0.107 2.645; H -0.072 -2.670 -1.831; H 0.154 0.457 -2.698; H -1.693 1.882 1.137; O -4.196 -0.368 -0.920; H -4.938 -0.072 -0.371; H -3.860 0.435 -1.386; O -3.611 -3.030 -1.620; H -3.190 -3.348 -0.794; H -3.938 -2.133 -1.397; O -2.146 -3.654 0.736; H -1.354 -4.213 0.708; H -2.404 -3.588 1.690; O -2.087 -0.504 3.104; H -2.332 0.439 3.205; H -2.132 -0.651 2.128; O -2.829 -3.189 3.349; H -3.768 -3.326 3.547; H -2.689 -2.219 3.424; O -1.403 -2.280 -2.976; H -1.428 -2.544 -3.907; H -2.251 -2.596 -2.559; O 0.079 4.203 0.422; H -0.511 3.418 0.291; H -0.236 4.883 -0.192; O -2.775 1.689 -1.968; H -1.974 1.177 -2.249; H -2.925 2.372 -2.638; O 1.362 1.015 -3.815; H 2.236 1.082 -3.397; H 1.178 1.910 -4.140; O -0.346 4.056 3.110; H -0.365 4.864 3.644; H -0.213 4.340 2.173; O -2.384 2.246 2.737; H -1.733 2.941 3.000; H -3.244 2.692 2.708; O 1.721 2.227 3.098; H 1.042 2.938 3.175; H 2.368 2.567 2.460"}, {"species": "[Zn(C₃H₄N₂)₂(OH)(H₂O)₂]⁺", "spin": "singlet", "coordination_number": 5, "shape": "trigonal bipyramidal", "opposite_each_other": ["H₂O and H₂O"], "bonds_to_the_centre": [{"donor": "ring N of C₃H₄N₂", "B3LYP-D4_lengths_Å": [2.039, 2.047], "ωB97M-V_bond_orders": [0.17, 0.16]}, {"donor": "OH", "B3LYP-D4_lengths_Å": [1.913], "ωB97M-V_bond_orders": [0.25]}, {"donor": "H₂O", "B3LYP-D4_lengths_Å": [2.22, 2.392], "ωB97M-V_bond_orders": [0.07, 0.05]}], "ωB97M-V_charges_e": {"Zn": 1.53, "C₃H₄N₂, on average": 0.09, "OH": -0.83, "H₂O, on average": 0.06}, "the_ligands'_movable_protons_are_on": {"ring N": 2}, "most_positive_proton": {"on": "O", "ωB97M-V_charge_e": 0.43, "B3LYP-D4_bond_length_Å": 0.971}, "ωB97M-V_levels_eV": {"highest filled": -9.872, "lowest empty": 0.518}, "ωB97M-V_dipole_D": 8.05, "ωB97M-V_SMD_solvation_energy_kJ_per_mol": -288.6, "B3LYP-D4_zero_point_energy_kJ_per_mol": 542.4, "symmetry_number": 2, "searched": {"relaxations by the learned potential": 220, "constitutions ranked by DFT": 18, "forms that DFT began to relax": 9}, "other_forms": [{"form": "[Zn(C₃H₄N₂)₂(OH)(H₂O)]⁺", "spin": "singlet", "shape": "tetrahedral", "donors": {"ring N of C₃H₄N₂": 2, "OH": 1, "H₂O": 1}, "the_ligands'_movable_protons_are_on": {"ring N": 2}, "free_energy_above_it_with_no_outer_waters_kJ_per_mol": {"ωB97M-V": -5.6, "PBE0-D3(BJ)": -9.1, "r²SCAN-D4": -4.3, "LC-ωPBE-D3(BJ)": -12.4}}, {"form": "[Zn(C₃H₃N₂)(C₃H₄N₂)(H₂O)₃]⁺", "spin": "singlet", "shape": "trigonal bipyramidal", "donors": {"ring N of C₃H₄N₂": 1, "ring N of C₃H₃N₂": 1, "H₂O": 3}, "the_ligands'_movable_protons_are_on": {"ring N": 1}, "free_energy_above_it_with_no_outer_waters_kJ_per_mol": {"ωB97M-V": 2.3, "PBE0-D3(BJ)": -0.8, "r²SCAN-D4": -0.3, "LC-ωPBE-D3(BJ)": 6.5}}], "B3LYP-D4_atoms_Å": "Zn 0.000 0.000 0.000; C -0.005 -1.325 -3.990; C -1.354 -1.543 -3.734; C -1.535 -1.146 -2.397; N -0.378 -0.719 -1.879; N 0.537 -0.834 -2.857; H 0.602 -1.480 -4.880; H -2.101 -1.934 -4.420; H -2.437 -1.147 -1.786; C -3.846 0.826 1.380; C -3.701 -0.363 2.089; C -2.405 -0.811 1.782; N -1.806 0.048 0.945; N -2.694 1.030 0.713; H -4.671 1.531 1.304; H -4.432 -0.838 2.738; H -1.880 -1.702 2.120; O 1.720 0.637 0.541; O -0.661 2.136 -0.850; O 0.445 -2.000 0.856; H 1.844 1.553 0.256; H 1.362 -2.265 0.680; H -0.606 2.174 -1.818; H -2.419 1.797 0.095; H -0.098 -2.718 0.494; H 1.505 -0.563 -2.693; H -0.104 2.867 -0.536", "forms_compared_with_outer_waters": {"about": "Each is from its own search, and as DFT left it. Their free energies are by ωB97M-V and the learned potential's vibrations, and are unsure by about 10 kJ/mol. ", "forms": [{"form": "[Zn(C₃H₄N₂)₂(OH)(H₂O)₂]⁺", "spin": "singlet", "shape": "trigonal bipyramidal", "donors": {"ring N of C₃H₄N₂": 2, "OH": 1, "H₂O": 2}, "the_ligands'_movable_protons_are_on": {"ring N": 2}, "free_energy_kJ_per_mol": 0}, {"form": "[Zn(C₃H₄N₂)₂(OH)(H₂O)₃]⁺", "spin": "singlet", "shape": "octahedral", "donors": {"ring N of C₃H₄N₂": 2, "OH": 1, "H₂O": 3}, "the_ligands'_movable_protons_are_on": {"ring N": 2}, "free_energy_kJ_per_mol": 15}, {"form": "[Zn(C₃H₃N₂)(C₃H₄N₂)(H₂O)₃]⁺", "spin": "singlet", "shape": "trigonal bipyramidal", "donors": {"ring N of C₃H₄N₂": 1, "ring N of C₃H₃N₂": 1, "H₂O": 3}, "the_ligands'_movable_protons_are_on": {"ring N": 1}, "free_energy_kJ_per_mol": 16}]}, "its_clusters_with_outer_waters": [{"hydrogen_bonds_given_to_the_outer_waters": 6, "hydrogen_bonds_taken_from_them": 3, "ωB97M-V_charge_on_them_e": 0.14, "B3LYP-D4_bonds_to_the_centre_Å": {"ring N of C₃H₄N₂": [2.048, 2.049], "OH": [1.963], "H₂O": [2.218, 2.231]}, "ωB97M-V_chemical_potential_less_that_with_no_outer_waters_kJ_per_mol": -29.5}], "the_first_cluster's_B3LYP-D4_atoms_Å": "Zn 0.000 0.000 0.000; C -0.923 -1.151 -3.924; C -2.232 -1.144 -3.448; C -2.118 -0.753 -2.101; N -0.833 -0.543 -1.791; N -0.123 -0.790 -2.904; H -0.510 -1.384 -4.904; H -3.137 -1.386 -3.998; H -2.892 -0.618 -1.348; C -2.937 0.934 2.815; C -2.427 -0.152 3.519; C -1.396 -0.658 2.706; N -1.287 0.074 1.591; N -2.229 1.029 1.674; H -3.739 1.634 3.038; H -2.757 -0.527 4.485; H -0.732 -1.502 2.873; O 1.911 0.411 0.177; O -0.744 2.056 -0.445; O 0.458 -2.122 0.452; H 2.136 1.352 0.046; H 1.434 -2.248 0.403; H -0.631 2.305 -1.396; H -2.289 1.718 0.923; H 0.071 -2.737 -0.214; H 0.909 -0.653 -2.882; H -0.347 2.778 0.095; O 1.843 -2.002 3.932; H 1.868 -1.081 3.568; H 1.788 -1.895 4.894; O 2.528 -0.155 -2.430; H 3.226 -0.849 -2.460; H 2.367 0.003 -1.461; O 4.203 -2.753 2.784; H 3.398 -2.523 3.313; H 4.915 -2.213 3.159; O 3.221 -1.953 0.339; H 2.939 -1.004 0.367; H 3.633 -2.169 1.210; O -0.369 2.699 -3.067; H -0.685 1.984 -3.640; H 0.622 2.639 -3.097; O 2.102 0.478 2.816; H 3.010 0.750 3.017; H 2.054 0.428 1.810; O 0.394 3.868 1.267; H 0.359 3.411 2.151; H 0.061 4.767 1.407; O 4.345 -2.240 -2.111; H 4.054 -2.208 -1.163; H 5.280 -1.985 -2.098; O 2.348 2.572 -2.911; H 2.457 2.872 -1.981; H 2.522 1.604 -2.864; O 0.417 2.476 3.577; H 1.005 1.715 3.336; H -0.430 2.073 3.825; O -0.587 -3.856 -1.431; H -0.884 -4.701 -1.058; H -1.363 -3.510 -1.900; O 2.587 3.188 -0.202; H 3.410 3.532 0.175; H 1.858 3.555 0.355"}], "run_times": ["a search by a learned potential (OrbMol-v2, with a cheap continuum), with single points and forces by B3LYP-D4 in C-PCM water in PySCF, 2 runs (30 to 31 atoms): 699 to 880 s each on 16 vCPUs (AMD EPYC).", "relaxation of the likeliest forms by B3LYP-D4 in C-PCM water, in PySCF, 2 runs (30 to 31 atoms): 936 to 1,264 s each on 16 vCPUs (AMD EPYC).", "a search by a learned potential (OrbMol-v2, with a cheap continuum), with single points by B3LYP-D4 in C-PCM water in PySCF (3 atoms): 18 s on 8 vCPUs (AMD EPYC).", "relaxation of the likeliest forms by B3LYP-D4 in C-PCM water, in PySCF (3 atoms): 17 s on 4 vCPUs (AMD EPYC).", "vibrations by B3LYP-D4 in C-PCM water, in PySCF (3 atoms): 5 s on 4 vCPUs (AMD EPYC).", "def2-TZVPD single points in PySCF, in four functionals in SMD water, and in ωB97M-V also in C-PCM and a vacuum, 3 runs (3 to 25 atoms): 11 to 1,131 s each on 4 vCPUs (AMD EPYC).", "def2-TZVPD single points in PySCF, in four functionals in SMD water, and in ωB97M-V also in C-PCM and a vacuum, 6 runs (27 to 31 atoms): 566 to 1,080 s each on 8 vCPUs (AMD EPYC, Intel Xeon).", "vibrations by B3LYP-D4 in C-PCM water, in PySCF, 6 runs (24 to 31 atoms): 687 to 1,712 s each on 16 vCPUs (AMD EPYC, Intel Xeon).", "a search of outer waters by a learned potential (OrbMol-v2, with a cheap continuum), 4 runs (63 to 67 atoms): 933 to 1,909 s each on 32 vCPUs (AMD EPYC, Intel Xeon).", "relaxation with outer waters by B3LYP-D4 in C-PCM water, in PySCF, 4 runs (63 to 67 atoms): 676 to 878 s each on 32 vCPUs (AMD EPYC, Intel Xeon).", "vibrations with outer waters by B3LYP-D4 in C-PCM water, in PySCF, 8 runs (63 to 67 atoms): 2,870 to 5,553 s each on 32 vCPUs (AMD EPYC, Intel Xeon).", "def2-TZVPD single points in PySCF, in three functionals in SMD water, 4 runs (63 to 67 atoms): 1,372 to 1,657 s each on 32 vCPUs (Intel Xeon).", "a search for forms with more bound waters by a learned potential (OrbMol-v2, with a cheap continuum), with single points by B3LYP-D4 in C-PCM water in PySCF (30 atoms): 88 s on 8 vCPUs (Intel Xeon)."]}